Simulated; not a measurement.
{"formula": "Sc4Ir7Ge6", "space_group": "Im-3m", "property": "optical response and colour of a metal", "method": {"name": "r²SCAN", "program": "dft", "known_error": "In our tests on 21 metals, its reflectance near 633 nm missed the measured one by 4 percentage points in the median, but by 19 to 28 in copper, TiN and AuAl₂, and in an earlier test by 38 in VN."}, "notes": ["The spectrum is that of independent particles, without local fields or spin–orbit coupling. The free electrons' damping isn't calculated, but taken as 0.1 eV. The transitions between bands are smeared by 0.1 eV, and their lifetimes, which would smooth peaks and dips, are left out.", "A reflectance is a flat surface's at normal incidence, and the colour is that of its mirror reflection in daylight. They and ε are means over polarisations. The film is free-standing and has that mean ε, and the sunlight is AM1.5G. The sphere is far smaller than the wavelength, and a value for a range is a mean over photon energy.", "The lowest plasmon is taken as the first energy at which ε₁ rises through zero with an ε₂ under 2, or under 5 if that zero is sharp. The strongest peak of energy loss can lie far higher. Over 8 eV ε₁ often grazes zero, so the plasmon can be many eV wide, and another zero could have counted. Its energy hasn't been tested against measurement."], "structure": {"cell": {"a": 8.147}, "sites": [["Sc", "8c", 0.25, 0.25, 0.25], ["Ir", "2a", 0, 0, 0], ["Ir", "12d", 0.25, 0, 0.5], ["Ge", "12e", 0.3131, 0, 0]], "relaxed_in": "r²SCAN", "starting_structure": "a calculated one from the Materials Project"}, "values": {"unscreened_plasma_energy_of_free_electrons_eV": 2.57, "lowest_plasmon_eV": 19.59, "interband_onset_eV": null, "reflectance_percent": {"450 nm": 50, "550 nm": 53, "633 nm": 48, "650 nm": 47}, "permittivity_at_633_nm": {"ε1": 22, "ε2": 15}, "interband_ε2": {"0.5 eV": 8.3, "0.75 eV": 7.5, "1 eV": 6.4, "1.25 eV": 15, "1.5 eV": 13, "2 eV": 16, "3 eV": 23, "5 eV": 9.3}, "colour_CIELAB": {"L*": 77, "a*": -5, "b*": 1, "C*": 5}, "sunlight_absorbed_by_an_opaque_piece_percent": 53, "daylight_through_a_10_nm_film_percent": 17, "absorption_of_a_small_sphere_in_water_um2_per_um3": {"400 to 700 nm": 7.4, "700 to 1350 nm": 2.5}, "mean_interband_ε2_from_800_to_2500_nm": 10}, "ground_state": {"method": "r²SCAN", "program": "dft", "energy_above_hull_meV_per_atom": 0, "magnetic_order": "none"}, "notes_on_the_results": {"notes": ["The DFT code found the electrons' ground state again for the spectrum, with its own PAW datasets, at the structure that an earlier build had relaxed. The spectrum's ε₁ includes, at each photon energy, the part from the empty bands above those that are summed, and from the atoms' cores where their datasets allow that.", "The mean ε₁ first rises through zero at 0.52 eV, but with an ε₂ of 13 that is too damped to count as a plasmon. The lowest zero that is sharp, or has little loss, is the plasmon at 19.59 eV.", "Up to 8 eV, the mean ε₂ of the transitions between bands has local peaks of 17 at 1.4 eV, 28 at 2.4 eV and 22 at 3.8 eV. It is already over 1 at 0.3 eV, the lowest energy that is looked at, so no onset is given. A clear window, in which it stays under 1 just above the plasmon, is looked for only where the plasmon lies under 5 eV.", "Between 0.5 and 5 eV, a small sphere of it in water absorbs with its most prominent peak at 0.51 eV, where its cross-section for each volume is 4.0 μm² per μm³ and ε is −1.2 + 13i. By 5 eV that cross-section has risen further, to 57. The sphere's plasmon needs ε₁ near −3.5 and a small ε₂.", "ε₁ only grazes zero at the plasmon of 19.59 eV, so a small change in ε₁ would remove that crossing. At energies just above the plasmon it stays under 0.02, and it turns negative again at 19.79 eV. Its widest positive stretch after that is from 20.65 eV to the spectrum's end, at 24.00 eV."]}, "run_times": {"this_property": ["r²SCAN single point with independent-particle optics (17 atoms, 6×6×6 k-mesh, 138 empty bands, k·p interpolation between the k-points): 94 s on 16 vCPUs (Intel Xeon)."]}}